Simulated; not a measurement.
{"conductor": "NbSi2 (C40)", "space_group": "P6_222 (180)", "shape": "a free-standing (0001) film", "atoms_in_the_bare_cut's_repeat": "Nb2Si4", "nominal_thickness_nm_at_r²SCAN's_lattice": 0.44, "series": ["The (0001) films of NbSi2 (C40)"], "about": "The ballistic conductance counts the channels that are open along the current, with the atoms at rest. It's the most that this perfect periodic structure could pass, with ideal contacts, and isn't a resistivity: a real line conducts far less once it's longer than a mean free path, and roughness can scatter its surface's states most.", "method": "Plane-wave PAW DFT in VASP, in r²SCAN, PBEsol, RPBE and PBEsol+SOC, at 450 eV, with the datasets Si and Nb_pv, about 15 Å of vacuum and no dipole correction. The structure is r²SCAN's, and in PBEsol and RPBE it's scaled evenly to that method's own bulk volume, without being relaxed again. PBEsol+SOC adds spin–orbit coupling to PBEsol's converged potential, without further self-consistency. The self-consistent run, which gives the work function, has a Gaussian smearing of 0.06 eV, and k-points that span 60 Å or more. In its fixed potential we took the bands and their slopes at 1071 k-points in r²SCAN, on a mesh that is 3 times as fine near the Fermi level. Our own script then continued each level linearly across its cell of that mesh, found the chemical potential at 300 K, and averaged the number of open channels over the electrons' energies. The bulk's values are calculated likewise, along the same direction. The nominal thickness is that of a layer that holds the conductor's atoms at the bulk's mean volume for an atom. The excess energy is at 0 K, over as much of the bulk crystal as its atoms make. 1 fΩ m² is 10⁻¹⁵ Ω m², and one quantum is 77.5 µS.", "structure_found_by": "It's a flat cut through the crystal. It keeps r²SCAN's bulk lattice along its plane, in the shortest repeat. PBEsol relaxed all its atoms, both as cut and from a shaken start with no symmetry. The shaken one ended 0.093 eV lower, and r²SCAN then relaxed that. Longer repeats and other packings weren't searched, so it needn't be the lowest form, and a real film might reconstruct or break up. r²SCAN's relaxation has 0.1 eV of smearing, and k-points that span 40 Å or more. With those it also tried a start with parallel moments and one with mixed signs. No moment of 0.1 μB stayed that lowers the cell by 3 meV, so the final runs start with no spin.", "tests": "Our sums gave free electrons' exact conductance within 1% in one, two and three dimensions, but they can miscount at a node or a small gap, usually upwards, unless the mesh there is very fine. Several metals' bulk conductances are within about 1% of those that a second code, our DFT code, gave by another method, and CoSi's and CuAl2's within 3%. A finer mesh moved most tested bulks' by at most about 1%. In seven films, of Cu, Ru, Mo, NiAl, MoP, CoSi and NbAs, a cutoff of 600 eV, 5 Å more vacuum, denser k-points or a finer mesh for the bands moved r²SCAN's conductance by at most 1.1%, its excess energy by 0.4% and its work function by 0.03 eV (0.7%). ", "lab_check": "The conductance hasn't been checked against measurements. The work functions missed our check, on 24 clean faces of ten elements, in films of 1.5 nm or more, against Derry, Kern and Worth's recommended values (as arXiv:1902.07811 quotes them). On average r²SCAN's were 0.28 eV (5.9%) off, PBEsol's 0.20 eV (4.2%) and RPBE's 0.41 eV (8.7%), mostly too low, where our mark was 5%. Their changes between faces were 38 to 43% off, against a mark of 35%, though about 89% had the right sign.", "results": {"r²SCAN": {"ballistic_conductance_along": {"[11-20]": {"in_quanta_of_2e2_over_h_per_nm_of_width": 3.61, "per_area_of_the_cross_section_per_fOhm_m2": 0.636, "the_bulk's_per_fOhm_m2": 0.358, "over_the_bulk's": 1.78, "quanta_with_the_chemical_potential_shifted_by_eV": {"-0.2": 3.13, "-0.1": 3.32, "+0.1": 3.54, "+0.2": 3.04}, "conductivity_over_the_bulk's_if_all_states_had_one_lifetime": 2.15}, "[10-10]": {"in_quanta_of_2e2_over_h_per_nm_of_width": 4.29, "per_area_of_the_cross_section_per_fOhm_m2": 0.756, "the_bulk's_per_fOhm_m2": 0.344, "over_the_bulk's": 2.2, "quanta_with_the_chemical_potential_shifted_by_eV": {"-0.2": 3.4, "-0.1": 3.79, "+0.1": 4.28, "+0.2": 3.55}, "conductivity_over_the_bulk's_if_all_states_had_one_lifetime": 2.69}}, "density_of_states_at_the_chemical_potential_per_eV_and_atom_of_the_conductor": 0.528, "the_bulk's_density_of_states": 0.327, "work_function_eV": 4.35, "excess_energy_eV_per_atom": 0.924, "excess_energy_per_nominal_surface_J_m2": 2.22}, "PBEsol": {"lengths_scaled_by": 0.9958, "ballistic_conductance_along": {"[11-20]": {"in_quanta_of_2e2_over_h_per_nm_of_width": 3.64, "per_area_of_the_cross_section_per_fOhm_m2": 0.644, "the_bulk's_per_fOhm_m2": 0.36, "over_the_bulk's": 1.79, "quanta_with_the_chemical_potential_shifted_by_eV": {"-0.2": 3.28, "-0.1": 3.31, "+0.1": 3.56, "+0.2": 3.06}, "conductivity_over_the_bulk's_if_all_states_had_one_lifetime": 2.19}, "[10-10]": {"in_quanta_of_2e2_over_h_per_nm_of_width": 4.28, "per_area_of_the_cross_section_per_fOhm_m2": 0.758, "the_bulk's_per_fOhm_m2": 0.349, "over_the_bulk's": 2.17, "quanta_with_the_chemical_potential_shifted_by_eV": {"-0.2": 3.52, "-0.1": 3.67, "+0.1": 4.26, "+0.2": 3.49}, "conductivity_over_the_bulk's_if_all_states_had_one_lifetime": 2.67}}, "density_of_states_at_the_chemical_potential_per_eV_and_atom_of_the_conductor": 0.57, "the_bulk's_density_of_states": 0.353, "work_function_eV": 4.41, "excess_energy_eV_per_atom": 0.972, "excess_energy_per_nominal_surface_J_m2": 2.35}, "RPBE": {"lengths_scaled_by": 1.0076, "ballistic_conductance_along": {"[11-20]": {"in_quanta_of_2e2_over_h_per_nm_of_width": 3.68, "per_area_of_the_cross_section_per_fOhm_m2": 0.644, "the_bulk's_per_fOhm_m2": 0.354, "over_the_bulk's": 1.82, "quanta_with_the_chemical_potential_shifted_by_eV": {"-0.2": 3.52, "-0.1": 3.49, "+0.1": 3.68, "+0.2": 3.16}, "conductivity_over_the_bulk's_if_all_states_had_one_lifetime": 2.33}, "[10-10]": {"in_quanta_of_2e2_over_h_per_nm_of_width": 4.32, "per_area_of_the_cross_section_per_fOhm_m2": 0.757, "the_bulk's_per_fOhm_m2": 0.342, "over_the_bulk's": 2.21, "quanta_with_the_chemical_potential_shifted_by_eV": {"-0.2": 3.83, "-0.1": 4.12, "+0.1": 4.43, "+0.2": 3.61}, "conductivity_over_the_bulk's_if_all_states_had_one_lifetime": 2.83}}, "density_of_states_at_the_chemical_potential_per_eV_and_atom_of_the_conductor": 0.568, "the_bulk's_density_of_states": 0.365, "work_function_eV": 4.24, "excess_energy_eV_per_atom": 0.825, "excess_energy_per_nominal_surface_J_m2": 1.95}, "PBEsol+SOC": {"lengths_scaled_by": 0.9958, "ballistic_conductance_along": {"[11-20]": {"in_quanta_of_2e2_over_h_per_nm_of_width": 3.57, "per_area_of_the_cross_section_per_fOhm_m2": 0.632, "the_bulk's_per_fOhm_m2": 0.36, "over_the_bulk's": 1.75, "quanta_with_the_chemical_potential_shifted_by_eV": {"-0.2": 3.26, "-0.1": 3.28, "+0.1": 3.53, "+0.2": 3.03}, "conductivity_over_the_bulk's_if_all_states_had_one_lifetime": 2.14}, "[10-10]": {"in_quanta_of_2e2_over_h_per_nm_of_width": 4.17, "per_area_of_the_cross_section_per_fOhm_m2": 0.738, "the_bulk's_per_fOhm_m2": 0.349, "over_the_bulk's": 2.11, "quanta_with_the_chemical_potential_shifted_by_eV": {"-0.2": 3.5, "-0.1": 3.61, "+0.1": 4.22, "+0.2": 3.48}, "conductivity_over_the_bulk's_if_all_states_had_one_lifetime": 2.56}}, "density_of_states_at_the_chemical_potential_per_eV_and_atom_of_the_conductor": 0.566, "the_bulk's_density_of_states": 0.354}}, "agreement_on_the_conductance_per_area": {"[11-20]": {"range_across_methods_as_percent_of_their_mean": 2, "it_is": "above the bulk's in every method"}, "[10-10]": {"range_across_methods_as_percent_of_their_mean": 3, "it_is": "above the bulk's in every method"}}, "inside_the_film": {"about": "In r²SCAN. The shares of the conductance along [11-20] weigh each state by its projections on the atoms' spheres, which favour d orbitals.", "layers": 2, "spacings_of_the_top_layers_in_the_bulk_and_here_A": [[2.196, 2.153]], "percent_of_the_conductance_by_layer_from_the_top": [["NbSi2", 50.0], ["NbSi2", 50.0]]}, "structure_in_r²SCAN": {"repeat_A": [[4.8062, 0.0, 0.0], [2.4031, 4.1623, 0.0]], "currents'_directions": {"[11-20]": [1.0, 0.0, 0.0], "[10-10]": [0.866, -0.5, 0.0]}, "atoms_A": [["Si", 7.146, 5.433, 7.422], ["Si", 2.546, 2.778, 7.42], ["Nb", 4.914, 3.988, 7.621], ["Si", 3.472, 3.472, 9.706], ["Si", 6.082, 4.979, 9.708], ["Nb", 1.104, 2.262, 9.507]]}, "run_times": ["r²SCAN relaxation of a bulk crystal, in VASP, 2 runs (9 atoms): 94 to 308 s each on 16 vCPUs (AMD EPYC).", "r²SCAN bands of a bulk crystal, in VASP (9 atoms): 323 s on 32 vCPUs (AMD EPYC).", "PBEsol relaxation of a bulk crystal, in VASP, 2 runs (9 atoms): 70 to 167 s each on 16 vCPUs (AMD EPYC).", "PBEsol bands of a bulk crystal, in VASP (9 atoms): 148 s on 32 vCPUs (AMD EPYC).", "RPBE relaxation of a bulk crystal, in VASP, 2 runs (9 atoms): 39 to 211 s each on 16 vCPUs (AMD EPYC).", "RPBE bands of a bulk crystal, in VASP (9 atoms): 191 s on 32 vCPUs (Intel Xeon).", "PBEsol bands with spin–orbit coupling of a bulk crystal, in VASP (9 atoms): 907 s on 32 vCPUs (AMD EPYC).", "PBEsol relaxation of a film, in VASP, 2 runs (6 atoms): 274 to 343 s each on 16 vCPUs (AMD EPYC, Intel Xeon).", "r²SCAN relaxation of a film, in VASP (6 atoms): 719 s on 16 vCPUs (AMD EPYC).", "r²SCAN single point of a film, in VASP, 2 runs (6 atoms): 320 to 585 s each on 16 vCPUs (AMD EPYC).", "r²SCAN bands of a film, in VASP (6 atoms): 3,207 s on 16 vCPUs (AMD EPYC).", "r²SCAN single point of a bulk crystal, in VASP (9 atoms): 64 s on 16 vCPUs (AMD EPYC).", "PBEsol bands of a film, in VASP (6 atoms): 1,301 s on 16 vCPUs (AMD EPYC).", "PBEsol single point of a bulk crystal, in VASP (9 atoms): 87 s on 16 vCPUs (AMD EPYC).", "RPBE bands of a film, in VASP (6 atoms): 947 s on 16 vCPUs (AMD EPYC).", "RPBE single point of a bulk crystal, in VASP (9 atoms): 63 s on 16 vCPUs (AMD EPYC).", "PBEsol bands with spin–orbit coupling of a film, in VASP (6 atoms): 6,221 s on 16 vCPUs (Intel Xeon)."]}